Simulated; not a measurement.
{"formula": "ThMgIr4", "space_group": "F-43m", "property": "orbital make-up of the electronic states", "method": {"name": "r²SCAN, with Löwdin's projections of the states", "program": "our DFT code", "known_error": "In our tests on 61 crystals, our DFT code and VASP agreed within 0.05 eV on a centre and 1 point on a share nine times in ten, but another choice of orbitals often changes a share by 10 to 60% of itself, and typically moves a centre by 0.1 eV, or by 0.3 for an early metal's d and 0.7 for a metal's p."}, "notes": ["Our DFT code projects the states on free atoms' orbitals, made orthogonal by Löwdin's method, and our own script averages over energy, so counts and shares are approximate.", "A shell's centre is the mean energy of the middle 80% of its filled states, over all its element's atoms, and its marks are the means around their 10% and 90% points. Its count includes its share of the bonds, so a formally empty shell has one too.", "Energies are from the Fermi level, and states are counted down to −12 eV, or −17 for Th 6d. A shell may have gaps between its marks, so its centre is a mean and needn't be a level. Weight in a distant band can pull a mark far out, and the centre too.", "Densities of states are of both spins, and are converged to about 5%, except beside narrow peaks and in dips. Those at the Fermi level are averaged over about 0.1 eV, so beside a steep edge they take in its tail.", "The rest of the states lies in shells that aren't named, such as most elements' outer s, or in no orbital, as between the atoms. Most metals' empty p shells aren't projected on, so their neighbours' counts and shares take in part of that weight.", "The d shell of Th is wide enough to take in part of the neighbours' states, so its weight in the filled states and at the Fermi level can be too high.", "The f shell of Th is empty in the free atom, so its count is mixed in from other states, and its weight in the filled states and at the Fermi level depends much on the projection.", "These states are calculated without spin–orbit coupling, which would split Ir 5d, Th 5f and Th 6d."], "structure": {"cell": {"a": 7.528}, "sites": [["Th", "4a", 0, 0, 0], ["Mg", "4c", 0.25, 0.25, 0.25], ["Ir", "16e", 0.624, 0.624, 0.624]], "relaxed_in": "r²SCAN", "starting_structure": "a calculated one from the Open Quantum Materials Database"}, "values": {"filled_shells": {"Th 6d": {"electrons_per_atom": 3.2, "centre_eV": -3.15, "lower_mark_eV": -5.7, "upper_mark_eV": -0.7}, "Th 5f": {"electrons_per_atom": 0.6, "centre_eV": -1.99, "lower_mark_eV": -4.5, "upper_mark_eV": -0.3}, "Ir 5d": {"electrons_per_atom": 8.0, "centre_eV": -2.9, "lower_mark_eV": -5.3, "upper_mark_eV": -0.6}}, "states_at_the_fermi_level_per_eV_per_atom": 0.6, "mean_states_per_eV_per_atom_in_ranges_from_the_fermi_level": {"−1.5 to 0 eV": 1.14, "−0.3 to 0 eV": 1.36, "0 to 0.3 eV": 0.34, "0 to 1.5 eV": 0.59}, "shares_at_the_fermi_level_percent": {"Ir 5d": 78, "Th 6d": 11, "Th 5f": 4, "the rest": 7}, "states_at_the_fermi_level_per_eV_per_atom_of_its_element": {"Th 6d": 0.41, "Th 5f": 0.13, "Ir 5d": 0.7}}, "ground_state": {"method": "r²SCAN", "program": "our DFT code", "energy_above_hull_meV_per_atom": 0, "magnetic_order": "none"}, "notes_on_the_results": {"notes": ["Within 1.5 eV of the Fermi level the density of states, per eV and atom and averaged over about 0.1 eV, is highest (1.87) at −0.90 eV. It stays above half of that from −1.23 to −0.63 eV. Within 1.5 eV of the Fermi level it is lowest (0.33) at +0.15 eV."]}, "run_times": {"this_property": ["Our DFT code, r²SCAN single point with density of states (6 atoms, 8×8×8 k-mesh, 15×15×15 k-mesh for the density of states): 57 s on 4 vCPUs (Intel Xeon)."]}}